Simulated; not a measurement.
{"formula": "Cs3Sb2Br9", "space_group": "P-3m1", "property": "relaxed structure and ground state", "method": {"name": "B3LYP", "program": "dft", "in_general": "The crystal is relaxed with density functional theory in a plane-wave PAW code, using B3LYP, a hybrid functional that was fitted to molecules, with a fifth of exact exchange, with spin. DFT starts from a learned potential's guess (PET-MAD or PET-OMat) where that lies near the starting structure, and from the starting structure too where the guess goes far. A few collinear magnetic orders are tried wherever a moment survives, and the relaxation keeps the starting symmetry unless such an order lowers it. All this is at 0 K, for perfectly ordered crystals, without zero-point energy, spin–orbit coupling, a Hubbard U or long-range dispersion forces. Here r²SCAN relaxes each crystal first and searches its magnetic orders. B3LYP then relaxes it again on a coarser k-mesh, and its energy is corrected to the usual mesh by the change that r²SCAN shows between the two. In HSE06, where we tested it, that leaves an error of about 2 meV per atom in an insulator, and up to 20 in a metal. Where both functionals give a crystal no moments and a gap of over 0.15 eV, and r²SCAN shows that the coarser mesh displaces its structure, that is corrected in the same way."}, "structure": {"cell": {"a": 8.329, "c": 10.091}, "sites": [["Cs", "1a", 0, 0, 0], ["Cs", "2d", "1/3", "2/3", 0.321], ["Sb", "2d", "1/3", "2/3", 0.8141], ["Br", "3e", 0.5, 0, 0], ["Br", "6i", 0.1779, 0.8221, 0.6682]], "relaxed_in": "B3LYP", "starting_structure": "a measured one from the Crystallography Open Database", "before_relaxation": {"space_group": "P-3m1", "cell": {"a": 7.93, "c": 9.716}, "sites": [["Cs", "1a", 0, 0, 0], ["Cs", "2d", "1/3", "2/3", 0.315], ["Sb", "2d", "1/3", "2/3", 0.82], ["Br", "3e", 0.5, 0, 0], ["Br", "6i", 0.163, 0.837, 0.655]]}}, "values": {"volume_Å3_per_atom": 43.3, "density_g_per_cm3": 3.73, "band_gap_eV": 3.19, "least_direct_gap_eV": 3.19, "magnetic_order": "none"}, "measured": ["Measured at an unlisted temperature: a = 7.930 Å and c = 9.716 Å (Izvestiya Akademii Nauk SSSR, Neorganicheskie Materialy 29, 410, 1993; COD 1537138). The relaxed volume is 14.6% larger. In the measured cell, the relaxed fractional coordinates put every atom within 0.25 Å of its measured place."], "notes_on_the_results": {"notes": ["Relaxed Cs₃Sb₂Br₉: space group P-3m1, 14 atoms in the primitive cell, 43.30 Å³ per atom, 3.73 g/cm³", "Neighbours: Cs1 has 12 Br (6 at 4.16 and 6 at 4.22 Å) [CsBr₁₂ cuboctahedron]. Cs2 has 12 Br (3 at 4.03, 3 at 4.16 and 6 at 4.17 Å) [CsBr₁₂ cuboctahedron]. Sb has 6 Br (3 at 2.68 and 3 at 3.05 Å). Br1 has 2 Sb at 3.05 Å (180° apart) and 4 Cs (2 at 4.03 and 2 at 4.16 Å). Br2 has 1 Sb at 2.68 Å and 4 Cs (1 at 4.16, 2 at 4.17 and 1 at 4.22 Å).", "DFT ends in this structure both from the starting structure and from a learned potential's guess.", "Elemental Sb couldn't be calculated in B3LYP, so there is no formation energy.", "Magnetism: no moments.", "r²SCAN had relaxed the crystal to 38.59 Å³ per atom.", "Band gap (B3LYP): 3.19 eV, direct, at Γ. On this structure r²SCAN's gap is 2.38 eV, and direct."]}, "run_times": {"this_calculation": ["r²SCAN single point, 4 runs (14 atoms): from 6 s (18 k-points) to 22 s (18 k-points, spin-polarised) on 4 vCPUs, summing to 51 s.", "r²SCAN relaxation, 3 runs (14 atoms): from 14 s (18 k-points, 5 steps) to 22 s (100 k-points, 2 steps) on 4 vCPUs, summing to 53 s.", "B3LYP relaxation (14 atoms, 18 k-points, 8 steps): 75 s on 16 vCPUs (AMD EPYC).", "r²SCAN single point with band energies (14 atoms, 18 k-points, bands at 35 k-points): 10 s on 16 vCPUs (Intel Xeon).", "r²SCAN single point with band energies (14 atoms, 18 k-points, bands at 17 k-points): 10 s on 4 vCPUs (AMD EPYC).", "B3LYP single point with band energies (14 atoms, 18 k-points, bands at 1 k-point): 22 s on 16 vCPUs (AMD EPYC).", "Together these used 36 vCPU-minutes."]}}